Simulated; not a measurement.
{"formula": "CaAu6Ge2", "space_group": "P4/mmm", "property": "band gap", "method": {"name": "HSE06, without phonons or spin–orbit coupling", "program": "dft", "known_error": "In our tests HSE06 closed several narrow gaps, of up to 0.3 eV, and an optical one of 0.75 eV. A zero can also be false where the real crystal has a lower symmetry."}, "structure": {"cell": {"a": 4.482, "c": 8.595}, "sites": [["Ca", "1a", 0, 0, 0], ["Au", "1b", 0, 0, 0.5], ["Au", "1d", 0.5, 0.5, 0.5], ["Au", "4i", 0, 0.5, 0.2837], ["Ge", "2h", 0.5, 0.5, 0.1424]], "relaxed_in": "r²SCAN", "starting_structure": "a calculated one from the Alexandria database"}, "values": {"band_gap_eV": 0.0, "band_gap_with_spin_orbit_eV": null}, "ground_state": {"method": "r²SCAN", "program": "dft", "energy_above_hull_meV_per_atom": 46, "band_gap_eV": 0.0, "band_gap_with_spin_orbit_eV": 0.0, "magnetic_order": "none"}, "notes_on_the_results": {"notes": ["HSE06 with spin–orbit coupling wasn't run, since so plain a metal would have no gap with it either."]}, "run_times": {"this_property": ["HSE06 single point with band energies (9 atoms, 108 k-points, bands at 9 k-points): 31 s on 16 vCPUs (AMD EPYC)."]}}